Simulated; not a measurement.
{"formula": "CrMnNi2", "space_group": "I4/mmm", "property": "orbital make-up of the electronic states", "method": {"name": "r²SCAN, with Löwdin's projections of the states", "program": "our DFT code", "known_error": "In our tests on 61 crystals, our DFT code and VASP agreed within 0.05 eV on a centre and 1 point on a share nine times in ten, but another choice of orbitals often changes a share by 10 to 60% of itself, and typically moves a centre by 0.1 eV, or by 0.3 for an early metal's d and 0.7 for a metal's p."}, "notes": ["Our DFT code projects the states on free atoms' orbitals, made orthogonal by Löwdin's method, and our own script averages over energy, so counts and shares are approximate.", "A shell's centre is the mean energy of the middle 80% of its filled states, over all its element's atoms, and its marks are the means around their 10% and 90% points. Its count includes its share of the bonds, so a formally empty shell has one too.", "Energies are from the Fermi level, and states are counted down to −12 eV, or −17 for Cr 3d. A shell may have gaps between its marks, so its centre is a mean and needn't be a level. Weight in a distant band can pull a mark far out, and the centre too.", "Densities of states are of both spins, and are converged to about 5%, except beside narrow peaks and in dips. Those at the Fermi level are averaged over about 0.1 eV, so beside a steep edge they take in its tail.", "The rest of the states lies in shells that aren't named, such as most elements' outer s, or in no orbital, as between the atoms. Most metals' empty p shells aren't projected on, so their neighbours' counts and shares take in part of that weight.", "The remaining notes are on the crystal's structure and ground state.", "r²SCAN puts the magnetic metals Cr, Fe and Co too low in energy beside many of their compounds, so one that has been made can seem unstable, most of all where that element is among its competing phases.", "r²SCAN can give a metal moments that are too large, or that the real one lacks, and can choose the wrong order."], "structure": {"cell": {"a": 3.609, "c": 7.201}, "sites": [["Cr", "2a", 0, 0, 0], ["Mn", "2b", 0, 0, 0.5], ["Ni", "4d", 0, 0.5, 0.25]], "relaxed_in": "r²SCAN", "starting_structure": "a calculated one from the Alexandria database"}, "values": {"filled_shells": {"Cr 3d": {"electrons_per_atom": 5.1, "centre_eV": -2.29, "lower_mark_eV": -4.3, "upper_mark_eV": -0.6}, "Mn 3d": {"electrons_per_atom": 5.6, "centre_eV": -3.02, "lower_mark_eV": -4.5, "upper_mark_eV": -1.1}, "Ni 3d": {"electrons_per_atom": 8.8, "centre_eV": -2.04, "lower_mark_eV": -3.7, "upper_mark_eV": -0.7}}, "states_at_the_fermi_level_per_eV_per_atom": 0.71, "mean_states_per_eV_per_atom_in_ranges_from_the_fermi_level": {"−1.5 to 0 eV": 1.58, "−0.3 to 0 eV": 0.68, "0 to 0.3 eV": 0.63, "0 to 1.5 eV": 0.52}, "shares_at_the_fermi_level_percent": {"Ni 3d": 61, "Cr 3d": 28, "Mn 3d": 7, "the rest": 5}, "states_at_the_fermi_level_per_eV_per_atom_of_its_element": {"Cr 3d": 0.78, "Mn 3d": 0.2, "Ni 3d": 0.86}}, "ground_state": {"method": "r²SCAN", "program": "our DFT code", "energy_above_hull_meV_per_atom": 20, "magnetic_order": "antiferromagnetic"}, "notes_on_the_results": {"notes": ["Within 1.5 eV of the Fermi level the density of states, per eV and atom and averaged over about 0.1 eV, is highest (2.77) at −1.30 eV. It stays above half of that from −2.68 to −0.58 eV, which reaches beyond those 1.5 eV. Within 1.5 eV of the Fermi level it is lowest (0.077) at +0.60 eV."]}, "run_times": {"this_property": ["Our DFT code, r²SCAN single point with density of states (8 atoms, 500 k-points, 2,916-point k-mesh for the density of states, spin-polarised): 38 s on 16 vCPUs (AMD EPYC)."]}}